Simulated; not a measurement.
{"formula": "Ba2RhSn2", "space_group": "C2/m", "property": "plasma frequency and Fermi velocity", "method": {"name": "r²SCAN", "program": "The DFT code and BoltzTraP2 26.3.1", "known_error": "In our tests on 28 metals, its plasma frequencies missed the measured ones by 13% in the median and were mostly too high, most of all in the magnets Fe and FeSn, at 1.7 and 2.6 times the measured."}, "notes": ["BoltzTraP2 interpolated the bands from 516 irreducible k-points. The sums over the Fermi surface are at 300 K, without spin–orbit coupling. The plasma frequency is Drude's, unscreened. All electrons are taken to have one mean free path λ, which isn't calculated. Correlations that make electrons heavier are left out."], "values": {"plasma_frequency_eV": 2.4, "rms_fermi_velocity_1e5_m_per_s": 3.74, "resistivity_times_mean_free_path_1e-16_ohm_m2": 35.0, "lowest_plasma_frequency_eV": 1.4, "highest_plasma_frequency_eV": 3.25, "resistivity_times_mean_free_path_along_best_axis_1e-16_ohm_m2": 19.7, "resistivity_times_mean_free_path_along_worst_axis_1e-16_ohm_m2": 75.8}, "structure": {"cell": {"a": 12.444, "b": 4.815, "c": 11.955, "beta": 116.6}, "sites": [["Ba", "4i", 0.0139, 0, 0.1619], ["Ba", "4i", 0.1887, 0, 0.6094], ["Rh", "4i", 0.2926, 0, 0.1589], ["Sn", "4i", 0.3008, 0, 0.9371], ["Sn", "4i", 0.4961, 0, 0.6268]], "relaxed_in": "r²SCAN", "starting_structure": "a calculated one from the Open Quantum Materials Database"}, "ground_state": {"method": "r²SCAN", "program": "dft", "energy_above_hull_meV_per_atom": 73, "magnetic_order": "none"}, "notes_on_the_results": {"notes": ["The plasma frequency is 3.25 eV along b, 2.18 at 6° from the normal to the ab plane and 1.40 at 6° from a, with a root mean square of 2.40. On their own k-mesh, these sums have 0.50 states per eV and atom at the Fermi level.", "The resistivity times λ is 19.7 × 10⁻¹⁶ Ω m² along b, 45.7 at 10° from the normal to the ab plane and 75.8 at 10° from a, with a harmonic mean of 35.0."]}, "run_times": {"this_property": ["r²SCAN single point with band energies, 5 runs (10 atoms, 144 k-points): from 13 s (bands at 69 k-points) to 31 s (bands at 320 k-points) on 16 vCPUs (AMD EPYC), summing to 2.0 min.", "BoltzTraP2, band interpolation and Boltzmann transport, 3 runs (10 atoms, 7 bands): from 4 s (69 irreducible k-points) to 4 s (516 irreducible k-points) on 4 vCPUs (AMD EPYC), summing to 12 s.", "Together these used 33 vCPU-minutes."]}}